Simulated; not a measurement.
{"formula": "Ru2NbGa", "space_group": "P4/mmm", "property": "electric field gradients and quadrupole couplings", "method": {"name": "r²SCAN", "program": "dft", "known_error": "In our tests on 74 crystals, 83 quadrupole couplings of various elements lay typically 10% from the measured ones, and within 25% four times in five, though small ones can be far off."}, "notes": ["The gradients are for atoms at rest. Vzz is the tensor's principal value of largest size. A coupling is the size of eQVzz/h, for the isotope's tabulated quadrupole moment Q (Stone, IAEA, INDC(NDS)-0833, 2021)."], "caution": "Some of these results are doubtful; see the notes after them.", "structure": {"cell": {"a": 3.123, "c": 6.017}, "sites": [["Ru", "2g", 0, 0, 0.2554], ["Nb", "1c", 0.5, 0.5, 0], ["Ga", "1d", 0.5, 0.5, 0.5]], "relaxed_in": "r²SCAN", "starting_structure": "a calculated one from the Open Quantum Materials Database"}, "values": {"sites": {"Ru": {"Vzz_1e21_V_per_m2": -6.38, "asymmetry": 0.0, "isotope": "101Ru", "quadrupole_coupling_size_MHz": 71.0, "highest_NQR_line_MHz": 21.3}, "Nb": {"Vzz_1e21_V_per_m2": 4.98, "asymmetry": 0.0, "isotope": "93Nb", "quadrupole_coupling_size_MHz": 38.5, "highest_NQR_line_MHz": 6.42}, "Ga": {"Vzz_1e21_V_per_m2": -3.81, "asymmetry": 0.0, "Vzz_axis": "along c", "isotope": "69Ga", "quadrupole_coupling_size_MHz": 15.8, "highest_NQR_line_MHz": 7.88}}}, "ground_state": {"method": "r²SCAN", "program": "dft", "energy_above_hull_meV_per_atom": 108, "magnetic_order": "none"}, "notes_on_the_results": {"notes": ["By Löwdin's projections, Ga's p orbital along the axis of Vzz holds 0.86 electrons, and the two across it 0.73 each on average. These counts move charge from anions to cations, so they compare only between sites with like neighbours, and to about 0.03 electron. In our tests an imbalance of under 0.2 electron followed the gradient poorly.", "At Ru and Nb, a coarser mesh of k-points may change the gradient by up to a quarter, or by 0.04 × 10²¹ V/m² where it is small.", "The remaining notes are on the crystal's structure and ground state.", "The crystal lies 108 meV per atom above another structure of this formula, one from the Materials Project in space group Fm-3m."]}, "run_times": {"this_property": ["r²SCAN single point with electric field gradients (4 atoms, 16,250 k-points): 11 s on 16 vCPUs (AMD EPYC).", "r²SCAN single point with electric field gradients (4 atoms, 6,498 k-points): 17 s on 4 vCPUs (AMD EPYC).", "r²SCAN single point (4 atoms, 3,584 k-points): 12 s on 4 vCPUs (AMD EPYC).", "Together these used 4.9 vCPU-minutes."]}}